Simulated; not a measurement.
{"formula": "GaN", "space_group": "P6_3mc", "property": "point defect", "of": {"defect": "Ti on Ga's site"}, "method": {"name": "HSE06 supercell at one k-point, with the atoms relaxed from where r²SCAN left them after a search in PBEsol, and corrected for its size, with r²SCAN's changes of energy in a larger supercell of 140 atoms", "program": "VASP 6.6.1, with our DFT code for the band gap and the permittivities, and pydefect 0.10.1 for the correction", "known_error": "Twelve levels of V to Ni in five semiconductors, none an oxide or halide, lay 0.2 eV too near the valence band on average and up to 0.75; those tests had no larger supercell and no relaxation in the hybrid. This method failed a later check on 3d metals on a host atom's site, though it would have passed without the cases in Ge. It missed 10 of 29 measured levels, and we allowed at most a fifth. With each missed one put at a band edge, it was off by 22% of the gap on average, and a guess of mid-gap by 22%. That leaves out 16 more, which it hadn't settled or hadn't been run for. Of the 14 in hosts other than Ge it missed 1, and was off by 9%, against that guess's 22%."}, "notes": ["Charges from +1 to −1 were calculated, in a supercell of 72 atoms whose images lie 9.5 Å apart. There, at one mean-value k-point, away from Γ, VASP relaxed ten defect structures with PBEsol, and then, with r²SCAN, the best at each charge that the defect held. A relaxation stops, often at its first step in the second functional, once it is predicted to gain under 4 meV more in the first or 8 meV in the second, and that gain is counted. One that runs out of steps may have up to 50 meV left. The size correction (after Kumagai and Oba) uses a static permittivity of 9.6 to 10.6 by axis.", "Only the nearest neighbours are listed, so longer bonds may be left out.", "The remaining notes are on the crystal's structure and ground state.", "The gap in r²SCAN is typically 20 to 30% too narrow, by our tests."], "caution": "Some of these results are doubtful; see the notes after them.", "structure": {"cell": {"a": 3.183, "c": 5.183}, "sites": [["Ga", "2b", "1/3", "2/3", 0], ["N", "2b", "1/3", "2/3", 0.3768]], "relaxed_in": "r²SCAN", "starting_structure": "a calculated one from the Materials Project"}, "values": {"host_band_gap_eV": 3.2, "stable_charges": [1, 0], "further_charges_may_be_stable": true, "transition_levels": [{"charges": "+1/0", "above_valence_band_eV": 2.99, "below_conduction_band_eV": 0.21}], "capture_of_a_carrier": {"charge_before": 0, "captures": "hole", "zero_phonon_line_eV": 2.99, "relaxation_energy_eV": 0.69, "mean_phonon_energy_meV": 82, "huang_rhys_factor": 8.4, "classical_barrier_to_nonradiative_capture_eV": 1.93, "emission_peak_if_radiative_eV": 2.3, "emission_width_at_300_K_eV": 0.58}}, "ground_state": {"method": "r²SCAN", "program": "our DFT code", "energy_above_hull_meV_per_atom": 0, "magnetic_order": "none"}, "notes_on_the_results": {"notes": ["VASP then relaxed the perfect cell and three of the defect's structures in HSE06, on the same lattice. The perfect cell's atoms hardly moved. The valence-band top is the perfect cell's highest level, moved by r²SCAN's step from its k-point to the true top, and the gap of 3.2 eV is HSE06's by our DFT code.", "With r²SCAN, VASP also relaxed the states that are stable or nearly so in a larger supercell, of 140 atoms whose images lie 12.2 Å apart, and corrected them likewise. That changed their energies by +0.06 eV at +1 and +0.11 eV at 0. HSE06 wasn't run in that cell, and its energies at those charges are given the same changes.", "As the Fermi level rises through the gap, the defect's charge goes from +1 to 0. (+1/0) lies 2.99 eV above the valence-band top and 0.21 eV below the conduction-band bottom. No negative state was found to be stable in the gap (but no starting structure put a second electron into the first one's distortion).", "Counting from the valence-band top, the study from r²SCAN's energies, in the same gap, has (+1/0) at 2.91 eV. That study's energy at a charge of 0 isn't plain r²SCAN's, whose self-interaction tends to spread a carrier. The trapped electron's energy is taken from its orbital, as calculated in the same structure without that carrier.", "At a charge of +1, it has 4 N at 1.92 Å, where Ga had 4 N at 1.95 Å. At a charge of 0, with one unpaired electron and 91% of the atoms' spin on one Ti, it has 4 N at 1.99 to 2.05 Å, where Ga had 4 N at 1.95 Å.", "The defect's own relaxation in HSE06 gained 0.01 eV at +1 and 0.02 eV at 0.", "At a charge of 0 the defect can capture a hole from the valence-band top, which frees 2.99 eV. The atoms then move, by 0.9 amu^½ Å in mass-weighted distance, and give 0.69 eV to phonons, so the emission peaks at 2.30 eV. Of that relaxation, 0.18 eV is the correction for the cell's size, mostly for the ions' polarisation beyond it. The motion and its forces are only those within the cell. By the forces that set off that motion, the phonons' mean energy is 82 meV, and so the Huang–Rhys factor is 8.4. That makes the band 0.56 eV wide at half its height in the cold, and 0.58 eV at 300 K. The two states' parabolas cross 1.9 eV up, which is the classical barrier to capture without light. Any error in HSE06's gap passes into these energies. Stiff modes rule the phonons' mean energy, so the Huang–Rhys factor is a lower bound. This isn't the light of a transition within Ti's own d or f shells, which wasn't calculated. In our one test, HSE06 put the emission of C in GaN 0.6 eV too low.", "Where Ti has a partly filled d or f shell, its levels are less sure, since its starting structures and spins come from semilocal functionals, and a hybrid too can misplace such a shell. At a charge of −1 the extra electrons spread widely from each of the search's usual starting structures that settled in PBEsol, whose conduction band lies too low. So three distorted starting structures were relaxed again at a k-point where that band lies 1.28 eV higher. None gave a settled structure with those electrons localised in the gap. A DX centre isn't ruled out.", "HSE06 often makes so wide a gap too narrow, by a few tenths of an eV or, in the widest, by over 2 eV, so levels may lie further from one edge or both than is given, and one just inside the true gap may be missed.", "The functionals r²SCAN, HSE06 and DD-RSH-CAM agree that this defect can turn positive (a donor level), and that it is stable at a charge of +1 and 0. A level counts here however deep it is, and needn't dope the crystal. Further charges may be stable in each. The one level that can be compared is (+1/0): r²SCAN, HSE06 and DD-RSH-CAM put it 91%, 93% and 85% of the way up their gaps, and differ by 8% of the gap. These results aren't independent: each hybrid starts from r²SCAN's structures and spins and tries no other charge, and r²SCAN takes HSE06's band edges.", "Across a series of dopants on Ga's site in this crystal, r²SCAN, HSE06 and DD-RSH-CAM mostly agree on the trend of the levels that all three give as values. Among 13 dopants, 24 pairs of those levels have the same charges and lie at least 5% of the gap apart in some functional, and all three put 23 of these pairs in the same order. That leaves out any level that one of them doesn't settle, on which they may agree less. On whether a dopant can turn positive, negative, both or neither anywhere in the gap, they agree for 11 of the 13 whose stable charges all three give."]}, "run_times": {"this_property": ["Our DFT code, r²SCAN single point (4 atoms, 245 k-points): 5 s on 4 vCPUs (AMD EPYC).", "Our DFT code, HSE06 single point (4 atoms, 245 k-points): 9 s on 16 vCPUs (AMD EPYC).", "Our DFT code, r²SCAN single point with band energies (4 atoms, 486 k-points, bands at 4 k-points): 3 s on 4 vCPUs (AMD EPYC).", "Our DFT code, r²SCAN DFPT Γ-point phonons, permittivity and Born charges with their ground state (4 atoms, 486 k-points, further k-points of its own for the field's response): 17 s on 4 vCPUs (AMD EPYC).", "pydefect, finite-size charge corrections, 19 runs: 2 to 3 s each on 4 vCPUs, summing to 45 s.", "Its runs, timed or not, include those on the perfect crystal, and the semilocal search for the defect's structures."]}}